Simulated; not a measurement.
{"step": "Co(acac)3* → Co(CH3C(O)CHC(CH2)O)(acac)2* + H*", "covered_by": "I*, 6 in the cell, or 4.0 a nm²", "abbreviations": {"acac": "acetylacetonate, C5H7O2"}, "face": "CoSi₂(111)", "about": "Part of a network of reactions for the thermal atomic layer deposition of CoSi2 on itself. The slab was cut from the crystal at rev-vdW-DF2's lattice (a = 5.349 Å), and is 10.7 Å thick, with its lowest 50% of atoms held and Si outermost. In rev-vdW-DF2 it had the lowest surface energy of 18 endings of 9 low-index faces that aren't polar, each in its smallest cell, at chemical potentials midway between those of the film's equilibria with its two neighbouring solids. In rev-vdW-DF2's tests of this slab with Cl, CO and an adatom, a finer k-mesh than the energies' moved an energy of adsorption by up to 0.02 eV (1.6%), a wider cell (where the site was the same) by 0.01 eV (1.2%), and more held layers by 0.09 eV (7.5%), where the percentages are of those energies' mean size.", "method": "Plane-wave PAW DFT in our DFT code. rev-vdW-DF2 made the structures and vibrations, from starts that learned potentials proposed, and r²SCAN+rVV10, optB88-vdW and RPBE are single points on those structures. optB88-vdW is close kin to rev-vdW-DF2, so their agreement shows little. RPBE has no dispersion, so it binds large fragments too weakly, to the slab and to each other. A star marks what is adsorbed. Energies are electronic, with no zero-point energy unless they say so. PET-MAD ran with D3 dispersion. The slab is Co48Si96, with its lowest 72 atoms held, in a cell of 1.49 nm² by 32.5 Å, with a dipole correction. Its k-mesh is 2×2 shifted for structures and 3×3 shifted for energies, which are extrapolated from a Gaussian smearing of 0.2 eV. Each energy had a search for lower electronic states. rev-vdW-DF2's also tested for a magnet, and the other methods have spin only where it found one. In a bond or a structure the slab's atoms are marked (s) and the layer's (l), and z is from the slab's highest atom under the layer alone. Atoms count as bonded within 1.22 times the sum of their covalent radii plus 0.1 Å, and hollows of different stacking aren't told apart. Wavenumbers are with the slab held still, so by the reduced mass the stretch of a bond to one of its atoms is too low, by up to about half where that atom is much the lighter. The layer is held still too, so the stretch of a heavy atom's bond to one of its light atoms can be several times too low. The layer's copies are spectators, and whatever the equation names is added to them. Every structure has that same count, which stay whole on the slab but are arranged anew, and its energy is taken against the layer alone, as its own search arranged it, which needn't be the lowest way. What is added can squeeze the spectators into the rest of a small cell, which can cost more than on a wide face at this coverage. Only a metal atom that is added, bare or in a complex, may bond to spectators, and not if one of its ligands is their like. Any other bond to one counts as another species, and so as another step. Whether such a layer would form, or last at a process's temperature, isn't tested here. Each reactant and product is at its lowest found, in a cell of its own with the whole layer. But Co(acac)3* was sought by landing the free molecule, so a lower form may lie behind a barrier. A path may pass through such a form, and the values still count from the given one.", "the_layer_alone_in_rev-vdW-DF2": {"copies_by_their_bonds": {"I to 1 Co and 1 Si": 6}}, "search": "The learned potential PET-MAD began 18 scans and 40 guesses with the bonds half made, tried tops in 112 further arrangements of the spectators, and refined the lowest. DFT tried 3 of its lowest paths, and a lower one may exist. Moves between sites, of the spectators too, are taken to be faster than the step.", "known_errors": ["Against 15 barriers of small molecules on Ru, Rh, Ir and NiAl, derived from measurements (three are those of functionals that match molecular beams, one of them RPBE), the mean absolute error was 0.41 eV (46% of the mean size) in rev-vdW-DF2, 0.50 (55%) in r²SCAN+rVV10, 0.35 (39%) in optB88-vdW and 0.16 (18%) in RPBE. On average rev-vdW-DF2 put the 7 from the gas 0.56 eV (77%) too low, the 5 splittings on the surface 0.29 eV (31%) too low and the 3 recombinations 0.28 eV (22%) too high. In rev-vdW-DF2, 29 differences between them of over 0.2 eV (0.87 on average) were 58% off, and 86% had the right sign. So rev-vdW-DF2 missed our pass mark (0.2 eV and 25%, with differences under 50% off and 85% right in sign). RPBE met it. Trends between faces are barely tested. No measured case had a halogen, a precursor or a large ligand, or was on Mo or a silicide.", "In all 26 whole reactions that were checked against tabulated enthalpies (of metal halides, carbonyls and RuO₄), all four methods put the way from the gaseous precursor to the film too far uphill, by a mean 1.6 to 1.9 eV a molecule (47% to 57% of the mean size). Their spread doesn't show this error, and how it's shared among the steps is unknown.", "That check is of clean faces. Among spectators only two values were checked, water's binding among O on Ru and CO's barrier to burning among O on Rh (with 0.44 of a layer, against the measured 0.5), and the mean absolute error was 0.18 eV (20% of the mean size) in rev-vdW-DF2, 0.33 (37%) in r²SCAN+rVV10, 0.18 (21%) in optB88-vdW and 0.27 (30%) in RPBE. These are too few for a pass.", "A lower arrangement may exist. A fragment that is no step's reactant has seldom had such a start.", "Of 161 random states and tops on covered faces, a search twice as long from another seed found one lower by over 0.1 eV for 29 (18%), by 1.12 eV at most, and only a higher one for 25. It found one for 1 of the 2 that had none.", "In 14 random cases with no spin in the narrower cells, VASP's r²SCAN+rVV10 gave the saddles' heights over their two ends within 0.008 eV of this program's on average (1.0% of their mean size), and 0.04 eV at worst."], "outcome": "The top is a saddle that was converged on DFT's forces, with a negative curvature along its mode. DFT relaxations from its two sides gave the structures before and after it. Those could stop at 0.05 eV/Å, so either may be a shelf and no true minimum.", "top_above_the_reactants_eV": {"covered": {"rev-vdW-DF2": 1.61, "r²SCAN+rVV10": 1.62, "optB88-vdW": 1.68, "RPBE": 1.99, "range": "0.38 eV, 22% of their mean size (0.07 eV without RPBE)"}, "clean": {"rev-vdW-DF2": 0.94, "r²SCAN+rVV10": 0.87, "optB88-vdW": 1.05, "RPBE": 0.96}}, "top_above_the_free_molecule_eV": {"covered": {"rev-vdW-DF2": 0.6, "r²SCAN+rVV10": 0.49, "optB88-vdW": 0.35, "RPBE": 2.47, "range": "2.12 eV, 217% of their mean size (0.25 eV without RPBE)", "signs": "agree"}, "clean": {"rev-vdW-DF2": 0.01, "r²SCAN+rVV10": -0.4, "optB88-vdW": -0.03, "RPBE": 2.49}}, "rise_of_the_top_from_the_clean_face_eV": {"rev-vdW-DF2": 0.59, "r²SCAN+rVV10": 0.89, "optB88-vdW": 0.38, "RPBE": -0.02, "range": "0.91 eV, 194% of their mean size (0.51 eV without RPBE)", "signs": "too near zero to tell"}, "rates": {"about": "By transition-state theory, at kT/h over the highest in free energy of the top and the two sides, with no tunnelling, diffusion or count of equivalent paths. Where two fragments meet, a constant is per site, and is to be multiplied by both coverages. The adsorbate's atoms vibrate harmonically on a rigid slab, with imaginary modes and those under 50 cm⁻¹ raised to that, which understates the entropy of what is loosely bound. They leave out the layer's own vibrations and the entropy of its arrangements. The products apart have no energy here, so no rise to them is counted.", "°C": [200, 300, 400], "forward": {"rev-vdW-DF2_zero_point_change_to_the_top_eV": -0.18, "rev-vdW-DF2_prefactor_over_the_top_at_300_°C_per_s": "1.1e+12", "log10_rate_constant_per_s": {"rev-vdW-DF2": [-3.3, -0.6, 1.3], "r²SCAN+rVV10": [-3.4, -0.6, 1.3], "optB88-vdW": [-4.0, -1.1, 0.9], "RPBE": [-7.3, -3.9, -1.5], "range": [4.0, 3.3, 2.8], "range_without_RPBE": [0.7, 0.5, 0.4]}}, "from_the_gas": {"about": "Of an ideal gas that is trapped at every collision, and then either leaves or takes this step, on 15 sites a nm². It assumes a free way to where the path begins, which may be a ready hole in the layer, so the real chance may be orders of magnitude lower.", "collisions_per_site_and_s_at_10_Pa": [4300.0, 3900.0, 3600.0], "log10_chance_per_collision_if_the_way_in_is_free": {"rev-vdW-DF2": [-12.2, -11.2, -10.4], "r²SCAN+rVV10": [-11.0, -10.2, -9.6], "optB88-vdW": [-9.5, -8.9, -8.5], "RPBE": [-32.1, -27.6, -24.4], "range": [22.6, 18.7, 15.9], "range_without_RPBE": [2.7, 2.3, 1.9]}}}, "in_rev-vdW-DF2": {"apart": {"Co(acac)3*": "it lies clear of the slab"}, "along_the_path": {"before": {"eV_against_the_top_on_the_structures_mesh": -1.56, "parting_C2–H5_Å": 1.1, "bonded": "it lies clear of the slab"}, "top": {"eV_against_the_top_on_the_structures_mesh": 0.0, "parting_C2–H5_Å": 1.65, "bonded": "H to 1 Co and 1 Si"}, "after": {"eV_against_the_top_on_the_structures_mesh": -1.22, "parting_C2–H5_Å": 3.02, "bonded": "C to 1 Si; H to 1 Co and 1 Si"}}, "at_the_top": {"bonds_to_the_slab_Å": {"H5–Si(s)": [1.72], "H5–Co(s)": [1.84]}, "own_bonds_Å": {"C2–C6": 1.46, "Co1–O7": 1.87, "C6–O7": 1.29, "C6–C8": 1.41, "C8–C10": 1.4, "C10–C11": 1.51, "Co1–O15": 1.89, "C10–O15": 1.28, "C16–C20": 1.51, "Co1–O21": 1.89, "C20–O21": 1.28, "C20–C22": 1.4, "C22–C24": 1.4, "C24–C25": 1.51, "Co1–O29": 1.89, "C24–O29": 1.28, "C30–C34": 1.51, "Co1–O35": 1.9, "C34–O35": 1.28, "C34–C36": 1.4, "C36–C38": 1.4, "C38–C39": 1.51, "Co1–O43": 1.89, "C38–O43": 1.28}, "bader_charge_e": -0.46, "bader_charges_e": {"Co1": 1.44, "C2": -0.18, "C6": 0.71, "O7": -1.07, "C8": -0.06, "C10": 0.74, "C11": 0.02, "O15": -1.05, "C16": 0.01, "C20": 0.74, "O21": -1.07, "C22": -0.05, "C24": 0.76, "C25": 0.02, "O29": -1.05, "C30": 0.01, "C34": 0.75, "O35": -1.06, "C36": -0.05, "C38": 0.76, "C39": 0.02, "O43": -1.05}, "work_function_eV": {"the_layer_alone": 4.58, "with_it": 4.33}, "wavenumbers_cm-1": "1143i 22 26 31 45 47 49 59 63 69 72 78 82 86 96 111 119 148 166 167 191 201 204 227 233 244 251 261 265 268 273 278 306 374 381 389 421 431 433 452 457 466 543 545 563 617 623 638 651 656 665 669 677 685 698 755 759 761 805 926 933 934 936 937 965 986 998 1001 1007 1008 1009 1014 1015 1016 1017 1020 1045 1168 1181 1182 1256 1262 1266 1328 1337 1340 1343 1345 1346 1394 1396 1397 1400 1412 1416 1417 1421 1421 1424 1426 1428 1449 1453 1487 1502 1509 1514 1541 1552 2936 2937 2946 2956 2959 2991 3002 3008 3009 3012 3015 3038 3040 3045 3051 3054 3087 3096 3113 3116", "to_the_nearest_spectators_Å": ["H4–I(l) 2.90", "O7–I(l) 2.92", "H9–I(l) 3.15"], "structure_Å": "Co1 0.00 0.00 5.60; C2 0.99 2.51 2.49; H3 -0.01 2.95 2.48; H4 1.78 3.26 2.42; H5 1.64 2.02 1.06; C6 1.18 1.53 3.56; O7 0.10 1.00 4.02; C8 2.47 1.24 4.04; H9 3.32 1.73 3.56; C10 2.73 0.34 5.09; C11 4.16 0.05 5.48; H12 4.26 0.17 6.57; H13 4.39 -1.00 5.24; H14 4.87 0.70 4.97; O15 1.85 -0.29 5.77; C16 -0.79 -3.77 4.00; H17 -1.33 -3.36 3.13; H18 -1.35 -4.62 4.41; H19 0.18 -4.13 3.63; C20 -0.59 -2.69 5.03; O21 -0.16 -1.57 4.56; C22 -0.84 -2.96 6.38; H23 -1.19 -3.95 6.64; C24 -0.63 -2.04 7.42; C25 -0.85 -2.46 8.85; H26 -1.17 -3.50 8.93; H27 0.08 -2.32 9.42; H28 -1.61 -1.81 9.31; O29 -0.25 -0.83 7.28; C30 -3.96 1.22 5.22; H31 -4.02 1.33 4.13; H32 -4.53 2.04 5.68; H33 -4.42 0.26 5.48; C34 -2.51 1.24 5.65; O35 -1.88 0.15 5.42; C36 -1.96 2.40 6.21; H37 -2.62 3.25 6.36; C38 -0.63 2.52 6.64; C39 -0.16 3.79 7.29; H40 0.21 3.57 8.30; H41 -0.96 4.54 7.36; H42 0.68 4.21 6.71; O43 0.27 1.62 6.53; Co(s) 2.41 1.97 -0.61; Si(s) 0.23 2.01 0.07; I(l) 1.88 6.14 2.09; I(l) -1.79 -0.02 2.04; I(l) 5.20 3.77 2.08"}}, "notes": ["Co(acac)3* is bound differently on the clean face (C to 1 Si; C to 1 Co; O to 1 Si), so the two faces' values are of unlike states.", "In RPBE the reactant lies above the free molecule at this structure, so barriers and rates from that state mean little there."], "run_times": ["a search for a fragment's layers with the learned potential PET-MAD (158 atoms): 3,680 s on 16 vCPUs (AMD EPYC).", "anneals by molecular dynamics, and relaxations with a learned potential, and not DFT (150 atoms): 153 s on one shared H100.", "relaxations with a learned potential, and not DFT (150 atoms): 2 s on one shared H100.", "rev-vdW-DF2 relaxation of a slab in our DFT code, 4 runs (150 atoms): 108 to 171 s each on 16 vCPUs (AMD EPYC).", "rev-vdW-DF2 single point on a slab in our DFT code, with a search for lower electronic states, 3 runs (150 atoms): 118 to 2,638 s each on 16 vCPUs (AMD EPYC, Intel Xeon).", "a search for a fragment's poses with the learned potential PET-MAD (187 atoms): 3,023 s on 16 vCPUs (AMD EPYC).", "a search for a step's saddles with the learned potential PET-MAD, 2 runs (187 to 193 atoms): 4,091 to 5,825 s each on 16 vCPUs (AMD EPYC).", "a search for a fragment's poses among spectators with the learned potential PET-MAD (193 atoms): 1,236 s on 16 vCPUs (AMD EPYC).", "rev-vdW-DF2 search for a saddle and its ends in our DFT code, with the learned potential PET-MAD choosing the steps (193 atoms): 2,721 s on 16 vCPUs (AMD EPYC).", "r²SCAN+rVV10 single point on a slab in our DFT code, with a search for lower electronic states, 2 runs (150 to 193 atoms): 717 to 1,872 s each on 16 vCPUs (Intel Xeon).", "optB88-vdW single point on a slab in our DFT code, with a search for lower electronic states, 2 runs (150 to 193 atoms): 332 to 612 s each on 16 vCPUs (Intel Xeon).", "RPBE single point on a slab in our DFT code, with a search for lower electronic states, 2 runs (150 to 193 atoms): 85 to 481 s each on 16 vCPUs (AMD EPYC, Intel Xeon).", "a run of our DFT code that needed more memory (193 atoms): 388 s on 16 vCPUs (AMD EPYC).", "rev-vdW-DF2 single point on a slab in our DFT code, with a search for lower electronic states (193 atoms): 528 s on 32 vCPUs (AMD EPYC).", "rev-vdW-DF2 force constants of an adsorbate by finite differences in our DFT code, 8 runs (193 atoms): 1,093 to 1,893 s each on 16 vCPUs (AMD EPYC)."]}